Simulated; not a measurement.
{"formula": "Ca3Cu2Zn2P4", "space_group": "P-3m1", "property": "band gap under pressure", "method": {"name": "r²SCAN, from cells of slightly less and more volume with the shape and atoms relaxed, at 0 K", "program": "dft", "known_error": "In our tests of r²SCAN on nine mostly stiff crystals without moments, the gap's dE/d ln V was on average 1.0 eV from the measured one and its dE/dP 7 meV per GPa, though a soft crystal's error per GPa can be many times that."}, "caution": "Some of these results are doubtful; see the notes after them.", "structure": {"cell": {"a": 4.014, "c": 14.674}, "sites": [["Ca", "1a", 0, 0, 0], ["Ca", "2c", 0, 0, 0.268], ["Cu", "2d", "1/3", "2/3", 0.1352], ["Zn", "2d", "1/3", "2/3", 0.562], ["P", "2d", "1/3", "2/3", 0.3903], ["P", "2d", "1/3", "2/3", 0.8658]], "relaxed_in": "r²SCAN", "starting_structure": "a measured one from the Crystallography Open Database"}, "values": {"gap_slope_with_pressure_meV_per_GPa": -5.7, "gap_slope_with_log_volume_eV": 0.43, "least_direct_gap_slope_with_log_volume_eV": -1.16, "hydrostatic_bulk_modulus_GPa": 76.1}, "ground_state": {"method": "r²SCAN", "program": "dft", "energy_above_hull_meV_per_atom": 0, "band_gap_eV": 0.18, "magnetic_order": "none"}, "notes_on_the_results": {"notes": ["With 1% less and more volume (steps of 0.01 in ln V), and the shape and atoms relaxed, the pressure changes by +0.78 and −0.75 GPa, which is a bulk modulus of 76.1 GPa. Each 1% of volume changes a by 0.26% and c by 0.47%.", "The r²SCAN gap changes by −4 meV when squeezed and by +4 meV when stretched, so dE/d ln V is 0.43 eV and dE/dP is −5.7 meV per GPa.", "The least direct gap changes by +12 meV when squeezed and by −12 meV when stretched, so its dE/d ln V is −1.16 eV and its dE/dP is 15.3 meV per GPa.", "A slope of under 1 eV in the volume is within the method's error, so even its sign is unsure.", "The remaining notes are on the crystal's structure and ground state.", "In r²SCAN, a gap as narrow as this crystal's is often half the real one, or less."]}, "run_times": {"this_property": ["r²SCAN relaxation in a fixed cell, 5 runs (11 atoms, 225 k-points): from 6 s (3 steps) to 12 s (4 steps) on 16 vCPUs (AMD EPYC), summing to 46 s.", "r²SCAN single point with band energies, 3 runs (11 atoms, 144 k-points, bands at 96 k-points): 9 s each on 16 vCPUs (AMD EPYC), summing to 27 s.", "Together these used 19 vCPU-minutes."]}}